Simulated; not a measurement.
{"material": "amorphous Hf₅₄Al₃₅Mg₁₁ oxide", "family": "amorphous high-κ oxides", "design": {"base": "Hf", "second": "Al", "second_percent": 35, "third": "Mg", "third_percent": 11, "fourth": null, "fourth_percent": 0, "nitrogen": 0}, "nominal_atomic_percent": {"Al": 12.89, "Hf": 19.89, "Mg": 4.05, "O": 63.17}, "method": "One cell of this glass, which learned potentials quenched from the melt and DFT then relaxed. One cell's values scatter about the glass's. Springs kept the hot anions from pairing. So fast a quench leaves more disorder than a real glass has, and the composition may really crystallise or unmix. VASP then calculated the cells in r²SCAN+rVV10 at one k-point, without spin. A cell counts as relaxed if no force is over 0.15 eV/Å. A learned potential proposes how the ions follow a strain or a field, and directions in which it slides are pinned. That can leave one cell's modulus a fifth too high. The moduli are Voigt's averages, an upper bound. Neighbours are counted within 1.32 times the cation's usual distance to its three nearest anions, and their means are over the cations. The mean bond length averages each kind of bond's median. The formation energy is from the elements' crystals and molecules, whose runs had their own cutoff and k-meshes, with no correction. The electrons' responses are plain r²SCAN's. The spectrum is of independent electrons on a finer mesh, with the empty bands raised by HSE06's shift. Tauc's line is fitted where α is 30,000 to 200,000 per cm, and no gap is given where it ends well below the cells' lowest transitions. The index is at 633 nm, from ε∞ in a finite field, with that spectrum's dispersion.", "check_against_measurements": {"summary": "Against measurements on dense films and bulk glasses of oxides and oxynitrides, this method's mean error, and its root-mean-square error in a change, were: density 1% low and 5% (45 cases); Young's modulus 18% low and 21% (29 cases); index 1% high and 3% (34 cases); dielectric constant κ 3% low and 37% (76 cases); Tauc gap 13% low and 23% (31 cases, and 1 with no value). Over amorphous materials of all sorts, they were 1% high and 2% for 50 bond lengths, and 1% high and 13% for 53 coordination numbers. No formation energy or thermal conductivity was compared.", "properties": {"density": {"bar": "met", "least_change_taken_as_resolved": "12%"}, "Young's modulus": {"bar": "missed, with an error in a change of 21% (23% among films), against a bar of 11% and 64% for predicting no change", "least_change_taken_as_resolved": "26%"}, "refractive index": {"bar": "missed, with an error in a change of 4.1% among films, against a bar of 3.5% and 19% for predicting no change", "least_change_taken_as_resolved": "7%"}, "dielectric constant κ": {"bar": "missed, with an error in a change of 37% (45% among films), against a bar of 15% and 90% for predicting no change", "least_change_taken_as_resolved": "57%"}, "Tauc gap": {"bar": "missed, with an error in a change of 23%, against a bar of 9% and 39% for predicting no change", "least_change_taken_as_resolved": "26%"}, "mean bond length": {"bar": "missed, with an error in a change of 2.7% among films, against a bar of 2% and 22% for predicting no change", "least_change_taken_as_resolved": "4%"}, "mean coordination number": {"bar": "missed, with an error in a change of 13% (15% among films), against a bar of 10% and 69% for predicting no change", "least_change_taken_as_resolved": "17%"}}}, "atoms_in_the_cell": {"Al": 12, "Hf": 20, "Mg": 4, "O": 62}, "density_g_per_cm3": 7.138, "youngs_modulus_gpa": 137.008, "mean_coordination": 5.472, "mean_bond_length_angstrom": 2.019, "formation_energy_ev_per_atom": -3.507, "static_dielectric_constant": 13.299, "refractive_index": 1.929, "tauc_gap_ev": 5.763, "bulk_modulus_gpa": 128.697, "shear_modulus_gpa": 51.796, "electronic_dielectric_constant": 3.63, "hse06_gap_between_levels_at_gamma_ev": 5.586, "failures": [], "structure_from_the_learned_potential": {"cubic_cell_side_angstrom": 10.504, "positions_angstrom": {"Al": [[1.332, 5.226, 3.146], [7.436, 6.658, 4.877], [8.646, 6.311, 7.654], [7.65, 9.231, 8.571], [2.073, 7.959, 8.127], [9.69, 0.645, 7.304], [9.927, 2.87, 5.095], [3.228, 3.337, 6.306], [1.548, 0.733, 9.417], [1.567, 3.633, 8.856], [7.717, 4.132, 3.436], [9.418, 8.562, 5.93]], "Hf": [[2.881, 8.398, 0.349], [9.319, 1.635, 0.901], [5.896, 4.494, 6.182], [0.523, 9.722, 3.043], [1.731, 0.273, 5.896], [3.746, 6.747, 5.618], [6.713, 4.461, 0.369], [4.496, 9.677, 8.069], [0.755, 5.403, 6.056], [5.89, 9.443, 5.292], [6.715, 1.548, 3.338], [3.544, 5.0, 0.758], [8.62, 3.507, 8.301], [3.874, 0.093, 2.665], [4.207, 1.628, 10.347], [6.31, 1.456, 7.033], [5.684, 6.805, 8.664], [5.065, 7.175, 2.61], [6.668, 9.571, 1.031], [10.204, 4.854, 0.256]], "Mg": [[1.466, 2.409, 2.345], [10.116, 9.076, 0.045], [8.861, 6.912, 2.143], [4.437, 3.769, 3.467]], "O": [[8.312, 5.764, 3.669], [6.978, 0.796, 5.205], [1.956, 4.151, 7.238], [3.827, 4.619, 5.19], [4.589, 8.889, 1.422], [5.022, 8.092, 6.737], [7.288, 3.194, 6.782], [4.689, 5.738, 7.275], [0.59, 4.065, 4.341], [7.646, 7.48, 8.407], [9.187, 9.454, 7.431], [5.232, 6.052, 10.425], [0.034, 1.041, 2.608], [2.589, 4.145, 2.416], [6.899, 7.776, 2.039], [2.085, 6.733, 6.919], [9.804, 3.96, 6.525], [7.909, 0.576, 1.908], [4.692, 1.814, 3.427], [2.0, 9.442, 1.721], [7.827, 8.35, 5.122], [5.262, 0.997, 8.754], [5.126, 5.171, 2.213], [0.23, 9.254, 5.032], [1.838, 4.879, 10.104], [2.41, 2.036, 5.609], [6.621, 9.896, 7.304], [5.891, 10.046, 3.304], [6.959, 4.896, 8.817], [5.912, 8.871, 9.521], [2.497, 2.235, 9.289], [2.928, 1.442, 1.452], [0.158, 0.486, 10.456], [8.36, 5.573, 0.787], [4.589, 0.201, 6.224], [0.291, 5.888, 1.896], [1.848, 6.281, 4.477], [8.114, 2.996, 10.246], [8.259, 9.632, 10.183], [8.343, 1.437, 8.036], [8.617, 2.745, 3.977], [10.46, 3.118, 9.254], [7.508, 5.79, 6.389], [3.083, 10.274, 9.703], [3.657, 7.758, 8.981], [5.715, 6.396, 4.601], [2.338, 10.44, 3.991], [3.148, 6.798, 1.574], [1.137, 8.192, 9.608], [4.801, 2.918, 6.933], [6.26, 3.698, 4.362], [2.566, 9.346, 7.146], [7.092, 3.272, 2.021], [0.844, 0.591, 7.848], [10.263, 1.253, 5.727], [9.629, 5.417, 8.772], [4.198, 8.253, 4.193], [10.396, 3.246, 1.416], [5.458, 0.717, 1.074], [9.824, 8.598, 1.944], [9.857, 6.903, 6.442], [4.788, 3.51, 0.077]]}}, "structure_relaxed_by_dft": {"cubic_cell_side_angstrom": 10.505, "positions_angstrom": {"Al": [[1.333, 5.222, 3.145], [7.433, 6.655, 4.879], [8.643, 6.317, 7.655], [7.641, 9.236, 8.572], [2.073, 7.957, 8.137], [9.69, 0.647, 7.319], [9.927, 2.869, 5.094], [3.217, 3.343, 6.295], [1.557, 0.727, 9.425], [1.574, 3.631, 8.855], [7.718, 4.127, 3.431], [9.415, 8.57, 5.932]], "Hf": [[2.885, 8.391, 0.355], [9.326, 1.63, 0.912], [5.891, 4.494, 6.172], [0.528, 9.724, 3.048], [1.733, 0.27, 5.901], [3.735, 6.752, 5.624], [6.723, 4.47, 0.366], [4.498, 9.677, 8.07], [0.748, 5.407, 6.059], [5.89, 9.435, 5.292], [6.712, 1.551, 3.341], [3.552, 4.989, 0.76], [8.614, 3.513, 8.296], [3.87, 0.083, 2.661], [4.214, 1.625, 10.348], [6.302, 1.456, 7.023], [5.681, 6.809, 8.661], [5.069, 7.171, 2.603], [6.673, 9.57, 1.037], [10.204, 4.847, 0.251]], "Mg": [[1.475, 2.402, 2.34], [10.113, 9.082, 0.047], [8.863, 6.912, 2.142], [4.431, 3.768, 3.469]], "O": [[8.306, 5.76, 3.67], [6.97, 0.786, 5.205], [1.956, 4.159, 7.239], [3.828, 4.627, 5.188], [4.598, 8.884, 1.414], [5.023, 8.09, 6.743], [7.283, 3.196, 6.783], [4.692, 5.738, 7.272], [0.579, 4.076, 4.343], [7.642, 7.486, 8.407], [9.176, 9.457, 7.433], [5.23, 6.054, 10.429], [0.03, 1.041, 2.608], [2.596, 4.141, 2.419], [6.906, 7.777, 2.042], [2.077, 6.734, 6.928], [9.8, 3.965, 6.522], [7.902, 0.576, 1.91], [4.688, 1.816, 3.406], [2.011, 9.431, 1.734], [7.823, 8.349, 5.125], [5.255, 1.001, 8.746], [5.133, 5.167, 2.22], [0.233, 9.262, 5.038], [1.849, 4.874, 10.108], [2.387, 2.046, 5.604], [6.615, 9.897, 7.304], [5.883, 10.049, 3.305], [6.969, 4.904, 8.814], [5.915, 8.877, 9.516], [2.504, 2.232, 9.286], [2.92, 1.431, 1.441], [0.167, 0.486, 10.464], [8.359, 5.588, 0.783], [4.587, 0.196, 6.218], [0.296, 5.887, 1.891], [1.858, 6.274, 4.479], [8.145, 3.025, 10.258], [8.259, 9.646, 10.181], [8.341, 1.44, 8.05], [8.614, 2.735, 3.973], [10.465, 3.128, 9.246], [7.502, 5.793, 6.396], [3.088, 10.27, 9.716], [3.662, 7.762, 8.983], [5.713, 6.393, 4.603], [2.331, 10.458, 3.989], [3.164, 6.791, 1.572], [1.14, 8.191, 9.624], [4.791, 2.914, 6.909], [6.256, 3.688, 4.354], [2.571, 9.339, 7.148], [7.096, 3.274, 2.013], [0.846, 0.569, 7.858], [10.258, 1.258, 5.742], [9.633, 5.433, 8.775], [4.194, 8.246, 4.188], [10.414, 3.241, 1.41], [5.458, 0.704, 1.069], [9.823, 8.605, 1.945], [9.845, 6.908, 6.431], [4.797, 3.508, 0.086]]}}, "run_times": ["melt and quench on the learned potential PET-MAD-S 1.6 (with VASP's single points, to correct its pressure), 6 runs (98 to 103 atoms): 6,117 to 13,050 s each on 4 vCPUs (AMD EPYC).", "r²SCAN+rVV10 relaxation in VASP, 6 runs (98 to 103 atoms): 318 to 733 s each on 16 vCPUs (AMD EPYC).", "r²SCAN response to a field in VASP, 4 runs (98 to 103 atoms): 1,250 to 2,098 s each on 16 vCPUs (AMD EPYC).", "r²SCAN+rVV10 force constants in VASP, 4 runs (98 to 103 atoms): 511 to 719 s each on 16 vCPUs (AMD EPYC).", "r²SCAN+rVV10 elastic constants in VASP, 6 runs (98 to 103 atoms): 839 to 1,259 s each on 16 vCPUs (AMD EPYC, Intel Xeon).", "HSE06 levels in VASP, 4 runs (98 to 103 atoms): 166 to 211 s each on 16 vCPUs (AMD EPYC, Intel Xeon).", "r²SCAN optical spectrum in VASP, 4 runs (98 to 103 atoms): 651 to 1,187 s each on 16 vCPUs (AMD EPYC, Intel Xeon)."]}